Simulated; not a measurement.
{"series": "Selective deposition: Ru(dmbd)(CO)₃ [tricarbonyl(2,3-dimethylbutadiene)ruthenium], with no inhibitor, on two surfaces. The first is each member in turn, and the second is methylated amorphous SiO₂ (a model of SiOCH), with 2.8 Si–CH₃ and 1.4 OH per nm²", "what_changes": "the first surface", "about": "These values are gathered from the members' own records, and the series may have further members that aren't given here. A pair of members is compared in the methods that have both. The methods disagree on it if two put it in opposite orders, each by more than any stated margin, and it's otherwise too close to tell if one is within that margin. Signs are counted likewise. A percentage is null where the mean size is within the margin. Agreement between methods doesn't show that they're right.", "quantities": [{"quantity": "the precursor's binding energy on the first clean surface less that on the second, in eV, which is negative where the first binds it more strongly", "methods_and_checks": ["Plane-wave PAW DFT, on periodic slabs. Learned potentials quenched any glass and proposed the poses and paths, and r²SCAN+rVV10 refined the lowest, so it gives the structures, bond lengths and charges. The other functionals' energies are single points on those structures, with hybrids only where the slab has a gap. A lower pose or path may exist, and only a few sorts of first reaction were searched. This method's transition states missed our check against measurements: r²SCAN+rVV10 put 18 of 19, mostly of small molecules on silicon and metals, lower against the gas than experiments do, and was off by 0.38 eV on average (76% of their mean size, or 3.7 decades in a rate at 250 °C), and rev-vdW-DF2 by 0.30 eV (59%). A second check judged r²SCAN+rVV10's mean errors by pass marks that we fixed beforehand. Its measurements are mostly of small molecules, and its desorptions mostly of weakly bound ones, near 200 K. The 55 free-energy barriers to desorption from metals were 22% off, mostly too high, which passes, but is no better than guessing one value for all (rev-vdW-DF2 was 30% off, mostly too low, and misses). Without Au and Ag r²SCAN+rVV10's error is 32%, which would miss. The 31 on bare oxides and graphite were 18% off, which passes (rev-vdW-DF2 was 29% off, and misses). The 20 prefactors of desorption were 1.5 decades off, mostly too high, which only just passes, but is no better than guessing one value for all. The 16 free-energy barriers to a first reaction on metals were 26% off, mostly too low, which misses (rev-vdW-DF2 was 26% off, mostly too low, and misses). The 14 free-energy barriers to a layer's decomposition on metals were 51% off, mostly too high, which misses, and is no better than guessing one value for all (rev-vdW-DF2 was 50% off, and misses). The worst was four times too high, in a perfect layer that left its fragments no free site, and 3 more layers gave no value. The 10 chances that a precursor reacts at a collision were 4.2 decades off, too high in 8, which misses, and is no better than guessing one value for all (rev-vdW-DF2 was 4.0 decades off, too high in 8, and misses). About half of those references are our estimates from the dose that saturates a face, whereas the calculation is for its best site. The 12 chances that H₂ or CH₄ reacts at a collision with a metal were 1.6 decades off, too high in 12, which passes (rev-vdW-DF2 was 1.0 decades off, too high in 10, and passes). The 43 full layers' densities were 27% off, which misses. On metals the outcome was right for 42 of 43 molecules that react on heating, and 18 of 27 that leave whole, which misses. Another 5 of its slowest cases hadn't ended. No rate was checked for a precursor of Mo, Ru or Hf, on a native oxide, or for any precursor on a layer. These are calculated steps on ideal slabs, and no forecast of whether or where a film grows, even where the methods agree. A rule that we built on such steps called 22 of 50 published cases of selective deposition rightly (44%), where always saying “no selectivity” gets 25."], "members": [{"member": "Mo(110), with half a layer of O in threefold hollows (2×1)", "note": "Its binding on O-covered Mo has these doubts. The face has rearranged under the bound molecule, in that 4 of its Mo–O bonds parted. The binding includes that, and no barrier to it was searched for.", "r²SCAN+rVV10": -1.67, "rev-vdW-DF2": -1.4, "optB88-vdW": -1.06}, {"member": "Ru(0001), with a full layer of H in fcc hollows", "note": "Its binding on H-covered Ru has these doubts. A ligand's leaving with one of the face's H wasn't among the sorts that were searched, and its top might be lower.", "r²SCAN+rVV10": 0.0, "rev-vdW-DF2": 0.04, "optB88-vdW": 0.16}, {"member": "Ru(0001), with a quarter layer of O in hcp hollows (2×2)", "r²SCAN+rVV10": -3.04, "rev-vdW-DF2": -2.5, "optB88-vdW": -1.93}, {"member": "Si(100)-(2×1), with one Cl on each dimer atom", "r²SCAN+rVV10": 0.16, "rev-vdW-DF2": 0.12, "optB88-vdW": 0.2, "HSE06-D3(BJ)": 0.21}, {"member": "Si(100)-(2×1), with one H on each dimer atom", "note": "Its binding on H-terminated Si has these doubts. D3's coefficients for Ru switch near these structures, by a step of about 0.10 eV for each such atom, so HSE06-D3(BJ)'s values are less sure. Our H-terminated Si(100) is taken to keep all its H, but a dimer's loss of H₂ costs only 2.2 eV on average in r²SCAN+rVV10. So a hot face has some bare dimers, whose reactions are left out, and can outweigh those that are given.", "r²SCAN+rVV10": 0.13, "rev-vdW-DF2": 0.08, "optB88-vdW": 0.16, "HSE06-D3(BJ)": 0.09, "ωB97M-V": 0.05}, {"member": "Si(100)-(2×1), with one NH₂ and one H on each dimer, and every NH₂ on the same side of the row", "note": "Its binding on nitrided Si has these doubts. D3's coefficients for Ru switch near these structures, by a step of about 0.09 eV for each such atom, so HSE06-D3(BJ)'s values are less sure.", "r²SCAN+rVV10": 0.07, "rev-vdW-DF2": 0.03, "optB88-vdW": 0.12, "HSE06-D3(BJ)": 0.09, "ωB97M-V": 0.06}, {"member": "Si(100)-(2×1), with one OH and one H on each dimer, and every OH on the same side of the row", "note": "Its binding on hydroxylated Si has these doubts. D3's coefficients for Ru switch near these structures, by a step of about 0.10 eV for each such atom, so HSE06-D3(BJ)'s values are less sure.", "r²SCAN+rVV10": -0.01, "rev-vdW-DF2": -0.04, "optB88-vdW": 0.04, "HSE06-D3(BJ)": 0.03, "ωB97M-V": 0.0}, {"member": "Si(110), with one H on each top Si atom", "note": "Its binding on H-terminated Si(110) has these doubts. D3's coefficients for Ru switch near these structures, by a step of about 0.08 eV for each such atom, so HSE06-D3(BJ)'s values are less sure.", "r²SCAN+rVV10": 0.22, "rev-vdW-DF2": 0.15, "optB88-vdW": 0.26, "HSE06-D3(BJ)": 0.22, "ωB97M-V": 0.18}, {"member": "Si₀.₅Ge₀.₅(100)-(2×1), with one H on each dimer atom", "note": "Its binding on H-terminated SiGe has these doubts. D3's coefficients for Ru switch near these structures, by a step of about 0.10 eV for each such atom, so HSE06-D3(BJ)'s values are less sure. Our H-terminated SiGe(100) is taken to keep all its H, but a dimer's loss of H₂ costs only 1.7 eV on average in r²SCAN+rVV10. So a hot face has some bare dimers, whose reactions are left out, and can outweigh those that are given.", "r²SCAN+rVV10": 0.11, "rev-vdW-DF2": 0.08, "optB88-vdW": 0.17, "HSE06-D3(BJ)": 0.06, "ωB97M-V": 0.03}, {"member": "TiN(111), with a full layer of F in the places of the next N", "r²SCAN+rVV10": 0.09, "rev-vdW-DF2": 0.13, "optB88-vdW": 0.18}, {"member": "TiN(111), with a full layer of NH in the places of the next N", "r²SCAN+rVV10": 0.02, "rev-vdW-DF2": 0.04, "optB88-vdW": 0.12}, {"member": "TiN(111), with a full layer of O in the places of the next N, and H on one O in three", "note": "Our oxidised TiN ends in a closed, ordered layer, in which each O is bonded to three Ti, with no terminal OH or open Ti. In r²SCAN+rVV10 at 250 °C, eight inhibitors reacted 3 to 26 decades more slowly on it than on our amorphous TiO₂, so a real, disordered oxide on TiN may be far more reactive.", "r²SCAN+rVV10": -0.17, "rev-vdW-DF2": -0.13, "optB88-vdW": -0.05}, {"member": "W(110), with half a layer of O in threefold hollows (2×1)", "r²SCAN+rVV10": -1.14, "rev-vdW-DF2": -0.79, "optB88-vdW": -0.44}, {"member": "a disordered RuO₂ layer on Ru(0001), with 3.8 OH per nm² (a model of ruthenium's native oxide)", "note": "Its binding on oxidised Ru has these doubts. The lowest pose, at -1.51 eV in r²SCAN+rVV10, has one of the molecule's own bonds open. It isn't taken as the bound molecule, as a reaction's path opens such a bond on its way. That can be easy, and a molecule that settles in that pose is held more firmly, and may face higher barriers, than is given.", "r²SCAN+rVV10": -0.32, "rev-vdW-DF2": -0.2, "optB88-vdW": -0.16}, {"member": "amorphous MoO₃ with 4.1 OH per nm² (a model of molybdenum's native oxide)", "note": "Its binding on oxidised Mo has these doubts. D3's coefficients for Mo switch near these structures, by a step of about 0.18 eV for each such atom, so HSE06-D3(BJ)'s values are less sure.", "r²SCAN+rVV10": -0.51, "rev-vdW-DF2": -0.17, "optB88-vdW": -0.36, "HSE06-D3(BJ)": -0.35}, {"member": "amorphous WO₃ with 4.1 OH per nm² (a model of tungsten's native oxide)", "note": "Its binding on oxidised W has these doubts. D3's coefficients for W switch near these structures, by a step of about 0.13 eV for each such atom, so HSE06-D3(BJ)'s values are less sure.", "r²SCAN+rVV10": -0.15, "rev-vdW-DF2": -0.11, "optB88-vdW": -0.11, "HSE06-D3(BJ)": 0.06}, {"member": "bare C54-TiSi₂(001)", "r²SCAN+rVV10": -2.49, "rev-vdW-DF2": -2.31, "optB88-vdW": -1.94}, {"member": "bare Co(0001)", "r²SCAN+rVV10": -2.12, "rev-vdW-DF2": -1.96, "optB88-vdW": -1.52}, {"member": "bare Mo(110)", "r²SCAN+rVV10": -4.91, "rev-vdW-DF2": -4.48, "optB88-vdW": -3.94}, {"member": "bare NiAl(110)", "note": "Its binding on NiAl(110) has these doubts. The bound molecule has a bond far longer than in the gas (Ru–C, by 23%), so it's only loosely called whole.", "r²SCAN+rVV10": -0.99, "rev-vdW-DF2": -0.63, "optB88-vdW": -0.28}, {"member": "bare NiSi(010), in the setting Pnma, whose b is the shortest axis", "note": "Its binding on NiSi(010) has these doubts. The face has rearranged under the bound molecule, in that 4 of its Ni–Si and 2 of its Si–Si bonds parted. The binding includes that, and no barrier to it was searched for. The lowest pose, at -2.53 eV in r²SCAN+rVV10, has one of the molecule's own bonds open. It isn't taken as the bound molecule, as a reaction's path opens such a bond on its way. That can be easy, and a molecule that settles in that pose is held more firmly, and may face higher barriers, than is given.", "r²SCAN+rVV10": -1.48, "rev-vdW-DF2": -1.18, "optB88-vdW": -0.94}, {"member": "bare Pt(111)", "note": "Its binding on Pt(111) has these doubts. The bound molecule has a bond far longer than in the gas (Ru–C, by 27%), so it's only loosely called whole. The program warned of the electronic state or energy of the bound molecule (unconfirmed nonmagnetic state).", "r²SCAN+rVV10": -2.44, "rev-vdW-DF2": -1.85, "optB88-vdW": -1.54}, {"member": "bare Ru(0001)", "r²SCAN+rVV10": -3.46, "rev-vdW-DF2": -2.91, "optB88-vdW": -2.32}, {"member": "bare Ru(10-10)", "note": "Its binding on Ru(10-10) has these doubts. The bound molecule comes within 2.9 Å of its periodic image, so its energy includes that contact. The bound molecule has a bond far longer than in the gas (Ru–C, by 97%), so it's only loosely called whole. Its binding, and the barriers that count from it, are those of a molecule that has already opened or partly come apart.", "r²SCAN+rVV10": -4.38, "rev-vdW-DF2": -3.97, "optB88-vdW": -3.52}, {"member": "bare TiC(100)", "r²SCAN+rVV10": -1.43, "rev-vdW-DF2": -1.2, "optB88-vdW": -0.92}, {"member": "bare W(110)", "r²SCAN+rVV10": -5.05, "rev-vdW-DF2": -4.44, "optB88-vdW": -3.85}, {"member": "bare WC(0001), ending in W", "r²SCAN+rVV10": -4.93, "rev-vdW-DF2": -4.58, "optB88-vdW": -4.1}, {"member": "bare cubic TaN(100), distorted", "note": "Its binding on TaN(100) has these doubts. The face has rearranged under the bound molecule, in that 1 of its Ta–N bonds parted. The binding includes that, and no barrier to it was searched for. The bound molecule has a bond far longer than in the gas (Ru–C, by 47%), so it's only loosely called whole. Its binding, and the barriers that count from it, are those of a molecule that has already opened or partly come apart. The single point of the bound molecule, whose energy is the one used, lies 0.07 eV below the run that made its structure, so the two are probably in different electronic states. Our TaN(100) has only three planes, which may be too few. ", "r²SCAN+rVV10": -2.86, "rev-vdW-DF2": -2.02, "optB88-vdW": -2.13}, {"member": "wurtzite CoO(0001) with 5.7 bridging OH per nm² (a model of cobalt's native oxide)", "note": "Its binding on oxidised Co has these doubts. D3's coefficients for Ru switch near these structures, by a step of about 0.11 eV for each such atom, so HSE06-D3(BJ)'s values are less sure. On the cobalt oxide, rev-vdW-DF2 and optB88-vdW nearly close the slab's gap (to 0.1 and 0.2 eV, against 0.9 in r²SCAN+rVV10 and 2.6 in HSE06-D3(BJ)), so their values there deserve less trust. For two layers' loss by heat they put the products 0.4 to 1.1 eV (18 to 36%) below r²SCAN+rVV10's, where HSE06-D3(BJ) put them 0.3 eV above.", "r²SCAN+rVV10": -0.1, "rev-vdW-DF2": 0.09, "optB88-vdW": 0.13, "HSE06-D3(BJ)": -0.02}], "agreement": {"margin": 0.05, "all methods": {"on_each_member's_sign": {"agree": 20, "disagree": 2, "too_close_to_tell": 7}, "on_each_pair's_order": {"agree": 355, "disagree": 9, "too_close_to_tell": 42}}, "rev-vdW-DF2 against r²SCAN+rVV10": {"on_each_member's_sign": {"agree": 24, "disagree": 1, "too_close_to_tell": 4}, "on_each_pair's_order": {"agree": 367, "disagree": 5, "too_close_to_tell": 34}, "mean_difference": 0.232, "mean_absolute_difference_as_percent_of_the_mean_size": 16.3, "mean_absolute_difference_in_changes_between_members_as_percent_of_their_mean_size": 14.3}, "optB88-vdW against r²SCAN+rVV10": {"on_each_member's_sign": {"agree": 24, "disagree": 1, "too_close_to_tell": 4}, "on_each_pair's_order": {"agree": 367, "disagree": 5, "too_close_to_tell": 34}, "mean_difference": 0.458, "mean_absolute_difference_as_percent_of_the_mean_size": 29.9, "mean_absolute_difference_in_changes_between_members_as_percent_of_their_mean_size": 23.3}, "HSE06-D3(BJ) against r²SCAN+rVV10": {"on_each_member's_sign": {"agree": 6, "disagree": 1, "too_close_to_tell": 2}, "on_each_pair's_order": {"agree": 23, "disagree": 0, "too_close_to_tell": 13}, "mean_difference": 0.0522, "mean_absolute_difference_as_percent_of_the_mean_size": 44.5, "mean_absolute_difference_in_changes_between_members_as_percent_of_their_mean_size": 41.3}, "ωB97M-V against r²SCAN+rVV10": {"on_each_member's_sign": {"agree": 2, "disagree": 0, "too_close_to_tell": 3}, "on_each_pair's_order": {"agree": 5, "disagree": 0, "too_close_to_tell": 5}, "mean_difference": -0.04, "mean_absolute_difference_as_percent_of_the_mean_size": 40.7, "mean_absolute_difference_in_changes_between_members_as_percent_of_their_mean_size": 48.1}}}]}